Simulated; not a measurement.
{"formula": "CuInSe2", "space_group": "I-42d", "property": "the elastic constants, and the bulk, shear and Young's moduli, in HSE06", "method": {"name": "small strains in HSE06, starting from the crystal as relaxed in HSE06", "program": "dft", "run_in": "HSE06", "as_run": ["The DFT code strained the relaxed crystal in HSE06. Its stresses are corrected for a coarse k-mesh by runs of r²SCAN. r²SCAN has next to no gap there, so that correction is rough."], "in_general": "The crystal is relaxed in HSE06, with D3 dispersion if its ground state is in HSE06+D3 or has layers, chains or molecules, and strained slightly along each independent direction, in its magnetic order. Each cell's atoms are relaxed on a coarse k-mesh, and r²SCAN's change of stress on a fine one corrects for that, except in magnetic, correlated or nearly gapless insulators. The moduli are Hill's means at 0 K. The DFT code relaxes the crystal and each strained cell's atoms, and gives the stresses. Our own scripts combine them and fit the constants."}, "caution": "Some of these results are doubtful; see the notes after them.", "values": {"bulk_modulus_in_HSE06_in_GPa": 57, "shear_modulus_in_HSE06_in_GPa": 24, "Young's_modulus_in_HSE06_in_GPa": 62}, "structure": {"cell": {"a": 5.827, "c": 11.725}, "sites": [["Cu", "4a", 0, 0, 0], ["In", "4b", 0, 0, 0.5], ["Se", "8d", 0.227, 0.25, 0.125]], "relaxed_in": "HSE06", "starting_structure": "a measured one from the Crystallography Open Database"}, "notes_on_the_results": {"notes": ["The DFT code strained the relaxed crystal in HSE06. Its stresses are corrected for a coarse k-mesh by runs of r²SCAN. r²SCAN has next to no gap there, so that correction is rough.", "Elastic constants in GPa (atoms relaxed under strains of about 2%, x along a and y in the plane of a and b): C₁₁ = 75.1, C₁₂ = 47.0, C₁₃ = 47.9, C₃₃ = 77.9, C₄₄ = 33.6, C₆₆ = 32.7.", "A polycrystal, by Hill's mean: bulk modulus 57.0 GPa, shear modulus 23.7 GPa, Young's modulus 62.4 GPa, Poisson's ratio 0.32.", "With 147 k-points on the coarse mesh in place of 75, the bulk and shear moduli are 57.0 and 23.6 GPa, and single strains' stiffnesses move by up to 1%.", "Held at the hybrid's lattice and not its own, and with its atoms relaxed, r²SCAN gives a bulk modulus of 57.7 GPa and a shear modulus of 23.5 GPa."], "on_the_method": {"caveats": ["With 147 k-points on the coarse mesh in place of 75, the bulk and shear moduli are 57.0 and 23.6 GPa, and single strains' stiffnesses move by up to 1%."]}}, "run_times": {"this_calculation": ["r²SCAN relaxation in a fixed cell for the elastic constants, with its SCF unconverged, 2 runs (8 atoms, 12×12×12 k-mesh, 1 step): 3.1 to 10 min each on 16 vCPUs (Intel Xeon).", "r²SCAN relaxation in a fixed cell for the elastic constants, 5 runs (8 atoms, 12×12×12 k-mesh): from 2.7 min (3 steps) to 8.8 min (6 steps) on 16 vCPUs, summing to 25 min.", "HSE06 relaxation in a fixed cell for the elastic constants, 4 runs (8 atoms, 75 k-points): from 2.8 min (3 steps) to 5.8 min (4 steps) on 16 vCPUs, summing to 18 min.", "r²SCAN single point for the elastic constants, 8 runs (8 atoms): from 10 s to 29 s (both of those: 75 k-points) on 4 vCPUs (Intel Xeon), summing to 2.5 min.", "r²SCAN single point for the elastic constants, 4 runs (8 atoms, 12×12×12 k-mesh): 25 to 77 s each on 16 vCPUs, summing to 2.8 min.", "HSE06 single point for the elastic constants, 4 runs (8 atoms, 147 k-points): 2.4 to 4.3 min each on 16 vCPUs (AMD EPYC), summing to 13 min.", "Together these used 19 vCPU-hours."]}}